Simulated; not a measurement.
{"formula": "NaS2", "space_group": "I-42d", "property": "doping limits", "method": {"name": "r²SCAN supercells of the charged native defects, at one k-point, corrected for their size, and set against HSE06's band edges", "program": "VASP 6.6.1, with our DFT code for the band edges and the permittivity, and pydefect 0.10.1 for the correction", "known_error": "Where two crystals' limits differed by 0.75 eV or more, the one with the lower value had reached the higher measured carrier density in 26 of 26 p-type pairs, mostly against three oxides, and 36 of 47 n-type ones, and in wide gaps the limits can be too hopeful by 0.7 eV or more."}, "notes": ["The limits are from vacancies of Na and S; the vacancy of a whole S₄ group; interstitial Na and S; the antisites Na on S and S on Na. Net charges are in brackets, with any spin. The elements' usual charges are no guide here, so each is taken with its electrons paired at growing charges of both signs, up to one that is too great for it, and beyond 4 only as far as its ions' full charges lead. One that involves only Na keeps its usual charge, though. Unpaired electrons are tried where one of those states has a level for them. A listed state needn't be the defect's stable one anywhere in the gap, and at a high charge may include carriers that the host traps beside it. A defect that rebuilds its bonds in a way that wasn't calculated may cost less, which would make a limit too hopeful. No group was calculated as an interstitial. The supercell has 48 atoms, and its images lie 9.6 Å apart. There, at one mean-value k-point, away from Γ, VASP relaxed 81 defect structures with PBEsol, and then, with r²SCAN, each defect's best at each charge that it held. A relaxation stops, often at its first step in the second functional, once it is predicted to gain under 4 meV more in the first or 8 meV in the second, and that gain is counted. One that runs out of steps may have up to 50 meV left. The size correction (after Kumagai and Oba) uses a static permittivity of 8.0 to 8.7 by axis.", "A limit is the Fermi level at which the first of these native defects costs nothing, and says nothing of whether a dopant dissolves or is shallow.", "The remaining notes are on the crystal's structure and ground state.", "The gap in r²SCAN is typically 20 to 30% too narrow, by our tests."], "caution": "Some of these results are doubtful; see the notes after them.", "values": {"host_band_gap_eV": 3.09, "p_type_limit_above_valence_band_eV": 0.18, "n_type_limit_below_conduction_band_eV": null, "growth_for_these_limits": "the best for each doping", "are_only_lower_bounds": true}, "structure": {"cell": {"a": 9.622, "c": 11.714}, "sites": [["Na", "8c", 0, 0, 0.1747], ["Na", "8d", 0.2708, 0.25, 0.125], ["S", "16e", 0.0325, 0.2531, 0.2968], ["S", "16e", 0.1171, 0.6468, 0.6483]], "relaxed_in": "r²SCAN", "starting_structure": "a measured one from the Crystallography Open Database"}, "ground_state": {"method": "r²SCAN", "program": "our DFT code", "energy_above_hull_meV_per_atom": 0, "magnetic_order": "none"}, "notes_on_the_results": {"notes": ["Aligned by the mean electrostatic potential, HSE06's valence-band top lies 0.46 eV below r²SCAN's, and its conduction-band bottom 0.33 eV above r²SCAN's, whose gap is 2.31 eV with the supercell's settings. The chemical potentials are bounded by the crystal's competing phases, calculated in our DFT code with r²SCAN at 0 K. Any lower form of its own formula is ignored.", "p-type limit: 0.18 eV, counted from the valence-band top into the gap. With the Fermi level there, the S vacancy (+, spin 1/2) costs nothing. This is in the growth that favours p-type doping most, with chemical potentials, counted from the elements at 0 K, of −2.11 eV for Na and −0.01 eV for S, in equilibrium with solid Na₂S₅ from the Materials Project.", "In that growth, with the Fermi level at the valence-band top, the formation energies, in the order in which the donors would pin it, are −0.18 eV for the S vacancy (+, spin 1/2), −0.12 eV for interstitial Na (+), −0.08 eV for the S vacancy (2+), 0.04 eV for interstitial S (2+), 0.21 eV for Na on S (2+, spin 1/2), 0.22 eV for the S₄ vacancy (2+), 0.20 eV for Na on S (+), 0.87 eV for S on Na (2+, spin 1/2), 1.38 eV for Na on S (3+), 0.52 eV for interstitial S (+, spin 1/2), 1.62 eV for S on Na (3+) and 0.54 eV for S on Na (+). Where a defect costs more at a greater charge, by these energies it never takes that charge with the Fermi level in the gap. Around the S vacancy (+, spin 1/2), one S atom nearby moves 1.6 Å, into the empty site (so that the vacancy is then on that atom's site), and then has 2 S at 1.99 to 2.02 Å, while one other S atom moves 0.8 Å towards the site.", "n-type limit: not settled, since the whole cell rearranged around one form of S on Na (3−), which might pin first. The structures that did settle put it at 1.02 eV or more, counted from the conduction-band bottom into the gap. With the Fermi level at that value, the Na vacancy (−) costs nothing. This is with chemical potentials, counted from the elements at 0 K, of −1.90 eV for Na and −0.11 eV for S, in equilibrium with solid Na₂S₂ from the Materials Project.", "In that growth, with the Fermi level at the conduction-band bottom, the formation energies, in the order in which the acceptors would pin it, are −1.02 eV for the Na vacancy (−), −1.32 eV for the S vacancy (2−), −1.07 eV for interstitial S (2−), −1.22 eV for S on Na (3−), −0.71 eV for S on Na (2−, spin 1/2), −0.29 eV for S on Na (−), −0.25 eV for the S vacancy (−, spin 1/2), 0.07 eV for Na on S (−) and 0.35 eV for interstitial S (−, spin 1/2). For the S vacancy (4−), the S₄ vacancy (2−), the S₄ vacancy (4−), interstitial S (4−) and Na on S (3−) there is only a rough estimate from PBEsol, by which each would pin the Fermi level later. Around the Na vacancy (−), its 8 nearest S (at first 2.88 to 3.49 Å away) move about 0.1 Å outwards.", "HSE06 often falls short in a gap this wide. DD-RSH-CAM, a hybrid whose exact exchange follows the crystal's screening in r²SCAN, puts the band edges 4.1 eV apart, by our DFT code and without spin–orbit coupling. With its edges in place of HSE06's, the same defects would give a p-type limit of 0.74 eV. In our tests on four oxides and nitrides, published n-type limits lay within about 0.2 eV of DD-RSH-CAM's, and three p-type ones between the two hybrids'.", "The S vacancy (4+), the S vacancy (3+), the S₄ vacancy (4+), the S₄ vacancy (3+), interstitial S (4+) and interstitial S (3+) are left out, since each doesn't hold that charge here, and takes electrons from the valence band or from distant atoms. Na on S (2−) is left out, since it doesn't hold that charge here, and gives electrons to the conduction band or to distant atoms. Whether a defect holds a charge was tested only in PBEsol or r²SCAN, so a state that is left out might be held with the Fermi level between r²SCAN's band edge and HSE06's. The p-type limit lies beyond r²SCAN's own band edge, so such a state could pin the Fermi level sooner. A hole or an electron in a wide orbital that is made of a band's own states is taken to move with that band's edge from r²SCAN to HSE06. The formation energies above include that change, which is 0.91 eV for Na on S (3+), 0.91 eV for S on Na (3+) and 0.46 eV for S on Na (2+, spin 1/2).", "A self-trapped hole in the perfect crystal, which isn't counted here, costs nothing with the Fermi level 0.40 eV above the valence-band top, so by this method it pins the Fermi level there first."]}, "run_times": {"this_property": ["Our DFT code, r²SCAN single point (24 atoms, 16 k-points): 11 s on 4 vCPUs (Intel Xeon).", "Our DFT code, HSE06 single point with band energies (24 atoms, 16 k-points, bands at 5 k-points): 3.3 min on 16 vCPUs (Intel Xeon).", "Our DFT code, r²SCAN single point with band energies (24 atoms, 45 k-points, bands at 4 k-points): 13 s on 4 vCPUs (Intel Xeon).", "Our DFT code, r²SCAN DFPT Γ-point phonons, permittivity and Born charges with their ground state (24 atoms, 3×3×3 k-mesh, further k-points of its own for the field's response): 56 s on 16 vCPUs (Intel Xeon).", "pydefect, finite-size charge corrections, 102 runs: 2 to 3 s each on 4 vCPUs, summing to 3.5 min.", "Our DFT code, r²SCAN DFPT permittivity and Born charges with their ground state (24 atoms, 3×3×3 k-mesh, further k-points of its own for the field's response): 29 s on 4 vCPUs (Intel Xeon 6975P-C).", "Our DFT code, RPA@r²SCAN dielectric matrix at one q-point with its ground state (24 atoms, 1 k-point, 2,262 empty bands, 100 eV screening cutoff): 67 s on 16 vCPUs (Intel Xeon).", "Our DFT code, DD-RSH-CAM single point (24 atoms, 16 k-points): 48 s on 16 vCPUs (AMD EPYC).", "Our DFT code, DD-RSH-CAM's screened stand-in single point with band energies (24 atoms, 16 k-points, bands at 5 k-points): 3.6 min on 16 vCPUs (Intel Xeon).", "Its runs, timed or not, include those on the perfect crystal, and any on an element, but not those behind its hull of competing phases."]}}